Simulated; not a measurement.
{"subject": "A step of wet etching: the Si–N bond of Si(NH₂)₂F–NHSiH₃, attacked in water by H₂O₂, keeping its O–O bond, with 3 further water molecules", "context": "The cluster is a free molecule that stands for one site of silicon nitride, with no lattice to hold it. The etchant is met in peroxide baths. Clusters and etchants are crossed systematically, so this needn't be a workable etch, and one step's rate isn't a film's etch rate.", "cluster_smiles": "N[Si:1](N)(F)[NH:2][SiH3]", "etchant_smiles": "[OH:3]O", "numbered_atoms": "1 is the centre, 2 leaves it, and 3 or an atom like it attacks. Protons on N, O, S and halogens are free to move, so the names are of the starting forms.", "total_charge": 0, "method": {"search": "A learned potential (OrbMol-v2), with a correction for the solvent that we fitted to DFT, searched at random for the complexes, intermediates and saddles, with protons passing directly or by way of the other molecules. It kept only paths on which the named etchant breaks the named bond, though a water may bind the centre too, and which leave the cluster's other bonds whole. So an attack by another of the molecules, on another bond or on a capping group may be faster. Most of that search ran on a quicker network that we taught to copy the potential, which then refined the lowest. All structures are closed shells, so no path by way of radicals, or of the solid's own electrons and holes, was searched.", "structures_and_vibrations": "B3LYP-D4 in PySCF, in a C-PCM continuum of water with SMD's radii (but at least 2 Å for metals), then converged the lowest candidates, followed each saddle downhill to both its ends by relaxations in short steps, and gave the vibrations, by differences of its forces. Its basis is def2-SVP on H to F, and def2-TZVP on heavier atoms without the main groups' f functions, with diffuse functions on N, chalcogens and halogens. Every structure, vibration and energy here is from DFT or beyond. ", "energies": "Final energies are single points by PySCF, in the def2-TZVPD basis with density fitting, in SMD's continuum of water at 25 °C, with SMD18's radii for Br and I and at least 2 Å for each metal. Elements past Kr have def2's scalar-relativistic core potentials, and there is no other relativity, no spin–orbit coupling and no counterpoise correction. The second continuum is C-PCM, with 1.2 times the van der Waals radii (1.32 Å for H, and at least 2.4 Å for metals) and no surface tensions. The values in a vacuum are on the same structures. There most ions with two or more negative charges don't bind their last electrons, which only the basis holds in. CCSD(T) is a composite estimate of its basis limit in a vacuum, with ωB97M-V's solvation energy added: Hartree–Fock in quadruple zeta, MP2's correlation extrapolated from triple and quadruple zeta (both by PySCF), and Psi4's DLPNO-CCSD(T) less its local MP2 in triple zeta, with its normal cut-offs, but for a tight one on pairs and looser ones on triples. The bases are jun-cc-pV(n+d)Z for H, B to F and Al to Cl, cc-pwCVnZ for the d block, and aug-cc-pwCVnZ less its highest diffuse shell for the heavier p block, with core potentials from Cu on. The d block's outer cores and the heavier p block's d shells are correlated, and other cores are frozen. On 14 small reactions of ours, the local approximation was 0.014 eV (0.6% of their mean size) from canonical CCSD(T) on average, and at most 0.04 eV (3%), and bound every complex a little too weakly.", "charges_and_bond_orders": "Charges, Wiberg's bond orders (both in intrinsic atomic orbitals) and frontier levels are ωB97M-V's in SMD. Atoms are numbered by their lines in that point's own structure, and angles are in degrees.", "free_energies": "A free energy adds to each method's energy the zero-point and thermal terms of a rigid rotor and harmonic oscillator, with Grimme's free-rotor entropy for soft modes, at 1 mol/L. Each state is the lowest arrangement that was found for it, with no symmetry number or entropy of conformers, so values are for one bond. Changes of conformer and of hydrogen bonds, the moves of protons away from an intermediate's centre or within the reactants' and products' complexes, and a metal's uptake of water are all taken to be fast.", "barriers_and_rates": "The barrier is the largest rise in free energy along the path, from the separate reactants, their complex, or any intermediate that is reached before that rise's top. B3LYP-D4, with estimated thermal terms, judges which minima off the path are so reached. But where such a minimum seemed deep enough to raise the barrier, and its way in lay within about 30 kJ/mol of that top, ωB97M-V at 25 °C settles it for all methods. Every method's barrier is along the path that is lowest by ωB97M-V, which needn't be its own lowest. Rates are Eyring's, with no tunnelling or recrossing. The continuum is that of pure water at 25 °C at every temperature, which is a rough stand-in for a hot or concentrated bath, and its own entropy is counted in the energy. Bringing molecules together costs a gas's entropy here, so a barrier from the separate reactants probably grows too fast with temperature, by roughly 15 kJ/mol in 100 K, and these rates give no reliable activation energy."}, "known_errors": "These calculations missed their check against measurements, in every method. On 31 measured rates of molecules in water, ωB97M-V's barriers are 13 kJ/mol (17%) off on average, which is over a hundredfold in rate. It orders 49 of 53 clearly different pairs of molecules' rates rightly, but its differences are about as far off as the measured ones are large. Against 19 etch rates of Si, Ge and their compounds, each taken as one site's barrier, it's 27 kJ/mol (30%) off, and orders only 16 of 21 clear pairs rightly, so it doesn't predict selectivities. Its 22 activation energies are 30 kJ/mol (51%) too low on average. No molecule tested an oxidation, fluoride's attack on Si, or any bond of Si or Ge but Si–O, and nothing tested HfO₂, ZrO₂, a low-k film or any III–V compound but AlN. For Si–N bonds, ωB97M-V's barriers are 38 kJ/mol (40%) too low on average against six etch rates of silicon nitride, and they wrongly make it faster than silica in dilute HF. In our own tests, three new searches in place of the one, with an earlier and less thorough way of following them up, moved 102 barriers by 4 kJ/mol (6%) on average, 13 of them by over 10, and by at most 26. Converging and vibrating the structures again in a triple-zeta basis on every atom moved 21 smaller cases' barriers by 1.2 kJ/mol (1.4%) on average, and by at most 4. The forces leave out the grid's response. Adding it, on a finer grid, moved 34 structures' free energies by 0.3 kJ/mol on average (0.4% of a typical barrier), and by at most 3.", "separate_reactants": {"about": "The zero of every level is the cluster alone at 1 mol/L, and the etchant together with its waters at 1 mol/L, each in the continuum.", "cluster": {"centre": "Si2", "centre's_charge": 1.85, "centre's_neighbours": [{"atoms": "Si2–N5", "group": "NH(Si), which leaves", "length_ang": 1.715, "bond_order": 0.76, "charge": -1.21, "hydrogen_bonds_accepted": 0}, {"atoms": "Si2–N1", "group": "NH₂", "length_ang": 1.704, "bond_order": 0.82, "charge": -1.06, "hydrogen_bonds_accepted": 0, "angle_from_the_leaving_atom": 121}, {"atoms": "Si2–N3", "group": "NH₂", "length_ang": 1.691, "bond_order": 0.86, "charge": -1.05, "hydrogen_bonds_accepted": 0, "angle_from_the_leaving_atom": 106}, {"atoms": "Si2–F4", "group": "F", "length_ang": 1.635, "bond_order": 0.59, "charge": -0.6, "hydrogen_bonds_accepted": 0, "angle_from_the_leaving_atom": 104}], "highest_filled_eV": -9.524, "lowest_empty_eV": 0.815}, "etchant_with_its_waters": {"molecules": "H₂O₂ + 3 H₂O", "highest_filled_eV": -10.452}}, "mechanism": "associative: the centre takes a new group, and the bond breaks afterwards", "lowest_path_found": [{"point": "the reactants' complex", "molecules": "Si₂H₈N₃F + H₂O₂ + 3 H₂O", "free_energy_at_25_C_kJ_per_mol": {"ωB97M-V": 21.7, "PBE0-D3(BJ)": 12.7, "r²SCAN-D4": 12.7, "LC-ωPBE-D3(BJ)": 21.7, "ωB97M-V in C-PCM": 22.6}, "energy_without_thermal_terms_by_ωB97M-V_kJ_per_mol": -39.5, "centre": "Si2", "centre's_charge": 1.87, "centre's_neighbours": [{"atoms": "Si2–N5", "group": "NH(Si), which leaves", "length_ang": 1.696, "bond_order": 0.82, "charge": -1.21, "hydrogen_bonds_accepted": 0}, {"atoms": "Si2–N1", "group": "NH₂", "length_ang": 1.716, "bond_order": 0.8, "charge": -1.02, "hydrogen_bonds_accepted": 1, "angle_from_the_leaving_atom": 113}, {"atoms": "Si2–N3", "group": "NH₂", "length_ang": 1.72, "bond_order": 0.79, "charge": -1.02, "hydrogen_bonds_accepted": 1, "angle_from_the_leaving_atom": 113}, {"atoms": "Si2–F4", "group": "F", "length_ang": 1.634, "bond_order": 0.6, "charge": -0.59, "hydrogen_bonds_accepted": 0, "angle_from_the_leaving_atom": 103}]}, {"point": "saddle 1", "what": "Between the two ends of its descents, Si2–O10 forms.", "unstable_mode_per_cm": "73i", "that_mode_mostly_changes": ["Si2–O10"], "free_energy_at_25_C_kJ_per_mol": {"ωB97M-V": 43.5, "PBE0-D3(BJ)": 40.4, "r²SCAN-D4": 34.5, "LC-ωPBE-D3(BJ)": 44.8, "ωB97M-V in C-PCM": 49.6}, "energy_without_thermal_terms_by_ωB97M-V_kJ_per_mol": -20.7, "centre": "Si2", "centre's_charge": 1.83, "centre's_neighbours": [{"atoms": "Si2–N5", "group": "NH(Si), which leaves", "length_ang": 1.713, "bond_order": 0.79, "charge": -1.19, "hydrogen_bonds_accepted": 0}, {"atoms": "Si2–N1", "group": "NH₂", "length_ang": 1.741, "bond_order": 0.75, "charge": -1.0, "hydrogen_bonds_accepted": 1, "angle_from_the_leaving_atom": 120}, {"atoms": "Si2–N3", "group": "NH₂", "length_ang": 1.738, "bond_order": 0.75, "charge": -1.0, "hydrogen_bonds_accepted": 1, "angle_from_the_leaving_atom": 121}, {"atoms": "Si2–F4", "group": "F", "length_ang": 1.651, "bond_order": 0.56, "charge": -0.61, "hydrogen_bonds_accepted": 0, "angle_from_the_leaving_atom": 99}, {"atoms": "Si2–O10", "group": "OH₂", "length_ang": 2.449, "bond_order": 0.15, "charge": -0.73, "hydrogen_bonds_accepted": 1, "angle_from_the_leaving_atom": 82}]}, {"point": "intermediate 1", "what": "an adduct", "molecules": "Si₂H₁₀N₃OF + H₂O₂ + 2 H₂O", "free_energy_at_25_C_kJ_per_mol": {"ωB97M-V": 32.0, "PBE0-D3(BJ)": 26.9, "r²SCAN-D4": 19.1, "LC-ωPBE-D3(BJ)": 30.3, "ωB97M-V in C-PCM": 35.6}, "energy_without_thermal_terms_by_ωB97M-V_kJ_per_mol": -37.4, "centre": "Si2", "centre's_charge": 1.79, "centre's_neighbours": [{"atoms": "Si2–N5", "group": "NH(Si), which leaves", "length_ang": 1.73, "bond_order": 0.77, "charge": -1.18, "hydrogen_bonds_accepted": 0}, {"atoms": "Si2–N1", "group": "NH₂", "length_ang": 1.763, "bond_order": 0.71, "charge": -0.99, "hydrogen_bonds_accepted": 1, "angle_from_the_leaving_atom": 122}, {"atoms": "Si2–N3", "group": "NH₂", "length_ang": 1.755, "bond_order": 0.73, "charge": -1.0, "hydrogen_bonds_accepted": 1, "angle_from_the_leaving_atom": 124}, {"atoms": "Si2–F4", "group": "F", "length_ang": 1.71, "bond_order": 0.48, "charge": -0.64, "hydrogen_bonds_accepted": 0, "angle_from_the_leaving_atom": 93}, {"atoms": "Si2–O10", "group": "OH₂", "length_ang": 1.953, "bond_order": 0.37, "charge": -0.73, "hydrogen_bonds_accepted": 0, "angle_from_the_leaving_atom": 88}]}, {"point": "saddle 2", "what": "Between the two ends of its descents, H16 moves from O8 to N1.", "unstable_mode_per_cm": "712i", "that_mode_mostly_changes": ["O8–H16", "N1–H16"], "free_energy_at_25_C_kJ_per_mol": {"ωB97M-V": 49.1, "PBE0-D3(BJ)": 37.6, "r²SCAN-D4": 26.1, "LC-ωPBE-D3(BJ)": 42.5, "ωB97M-V in C-PCM": 58.0}, "energy_without_thermal_terms_by_ωB97M-V_kJ_per_mol": -16.5, "note": "By ωB97M-V, with the thermal terms, it lies under a neighbouring minimum, and so is no barrier from that side.", "centre": "Si2", "centre's_charge": 1.81, "centre's_neighbours": [{"atoms": "Si2–N5", "group": "NH(Si), which leaves", "length_ang": 1.721, "bond_order": 0.79, "charge": -1.18, "hydrogen_bonds_accepted": 0}, {"atoms": "Si2–N1", "group": "NH₃", "length_ang": 1.819, "bond_order": 0.6, "charge": -0.87, "hydrogen_bonds_accepted": 0, "angle_from_the_leaving_atom": 119}, {"atoms": "Si2–N3", "group": "NH₂", "length_ang": 1.736, "bond_order": 0.77, "charge": -1.01, "hydrogen_bonds_accepted": 1, "angle_from_the_leaving_atom": 129}, {"atoms": "Si2–F4", "group": "F", "length_ang": 1.707, "bond_order": 0.49, "charge": -0.64, "hydrogen_bonds_accepted": 0, "angle_from_the_leaving_atom": 93}, {"atoms": "Si2–O10", "group": "OH₂", "length_ang": 1.913, "bond_order": 0.4, "charge": -0.73, "hydrogen_bonds_accepted": 0, "angle_from_the_leaving_atom": 89}], "other_changing_bonds": [{"atoms": "N1–H16", "length_ang": 1.225, "bond_order": 0.5}, {"atoms": "O8–H16", "length_ang": 1.3, "bond_order": 0.36}], "other_imaginary_modes_counted_as_real_per_cm": ["154i"]}, {"point": "intermediate 2", "what": "an adduct", "molecules": "Si₂H₁₁N₃OF⁺ + HO₂⁻ + 2 H₂O", "free_energy_at_25_C_kJ_per_mol": {"ωB97M-V": 52.4, "PBE0-D3(BJ)": 42.2, "r²SCAN-D4": 31.4, "LC-ωPBE-D3(BJ)": 46.0, "ωB97M-V in C-PCM": 64.3}, "energy_without_thermal_terms_by_ωB97M-V_kJ_per_mol": -17.5, "centre": "Si2", "centre's_charge": 1.81, "centre's_neighbours": [{"atoms": "Si2–N5", "group": "NH(Si), which leaves", "length_ang": 1.717, "bond_order": 0.8, "charge": -1.17, "hydrogen_bonds_accepted": 0}, {"atoms": "Si2–N1", "group": "NH₃", "length_ang": 1.852, "bond_order": 0.54, "charge": -0.81, "hydrogen_bonds_accepted": 0, "angle_from_the_leaving_atom": 116}, {"atoms": "Si2–N3", "group": "NH₂", "length_ang": 1.728, "bond_order": 0.79, "charge": -1.01, "hydrogen_bonds_accepted": 1, "angle_from_the_leaving_atom": 131}, {"atoms": "Si2–F4", "group": "F", "length_ang": 1.707, "bond_order": 0.49, "charge": -0.64, "hydrogen_bonds_accepted": 0, "angle_from_the_leaving_atom": 92}, {"atoms": "Si2–O10", "group": "OH₂", "length_ang": 1.881, "bond_order": 0.42, "charge": -0.73, "hydrogen_bonds_accepted": 0, "angle_from_the_leaving_atom": 90}]}, {"point": "saddle 3", "what": "Between the two ends of its descents, H12 moves from O9 to O8 and H26 moves from O10 to O9.", "unstable_mode_per_cm": "555i", "that_mode_mostly_changes": ["O8–H12", "O9–H12", "O9–H26", "O10–H26"], "free_energy_at_25_C_kJ_per_mol": {"ωB97M-V": 45.8, "PBE0-D3(BJ)": 32.9, "r²SCAN-D4": 20.3, "LC-ωPBE-D3(BJ)": 37.1, "ωB97M-V in C-PCM": 55.8}, "energy_without_thermal_terms_by_ωB97M-V_kJ_per_mol": -16.0, "note": "By ωB97M-V, with the thermal terms, it lies under a neighbouring minimum, and so is no barrier from that side.", "centre": "Si2", "centre's_charge": 1.81, "centre's_neighbours": [{"atoms": "Si2–N5", "group": "NH(Si), which leaves", "length_ang": 1.719, "bond_order": 0.8, "charge": -1.17, "hydrogen_bonds_accepted": 0}, {"atoms": "Si2–N1", "group": "NH₃", "length_ang": 1.867, "bond_order": 0.53, "charge": -0.8, "hydrogen_bonds_accepted": 0, "angle_from_the_leaving_atom": 116}, {"atoms": "Si2–N3", "group": "NH₂", "length_ang": 1.731, "bond_order": 0.79, "charge": -1.0, "hydrogen_bonds_accepted": 1, "angle_from_the_leaving_atom": 132}, {"atoms": "Si2–F4", "group": "F", "length_ang": 1.715, "bond_order": 0.48, "charge": -0.64, "hydrogen_bonds_accepted": 0, "angle_from_the_leaving_atom": 91}, {"atoms": "Si2–O10", "group": "OH₂", "length_ang": 1.842, "bond_order": 0.46, "charge": -0.77, "hydrogen_bonds_accepted": 0, "angle_from_the_leaving_atom": 91}], "other_changing_bonds": [{"atoms": "O8–H12", "length_ang": 1.308, "bond_order": 0.35}, {"atoms": "O9–H12", "length_ang": 1.133, "bond_order": 0.51}, {"atoms": "O9–H26", "length_ang": 1.349, "bond_order": 0.31}, {"atoms": "O10–H26", "length_ang": 1.104, "bond_order": 0.53}], "other_imaginary_modes_counted_as_real_per_cm": ["48i"]}, {"point": "intermediate 3", "what": "an adduct", "molecules": "Si₂H₁₀N₃OF + H₂O₂ + 2 H₂O", "free_energy_at_25_C_kJ_per_mol": {"ωB97M-V": -21.3, "PBE0-D3(BJ)": -23.9, "r²SCAN-D4": -30.4, "LC-ωPBE-D3(BJ)": -25.1, "ωB97M-V in C-PCM": -14.0}, "energy_without_thermal_terms_by_ωB97M-V_kJ_per_mol": -95.9, "centre": "Si2", "centre's_charge": 1.81, "centre's_neighbours": [{"atoms": "Si2–N5", "group": "NH(Si), which leaves", "length_ang": 1.744, "bond_order": 0.73, "charge": -1.17, "hydrogen_bonds_accepted": 1}, {"atoms": "Si2–N1", "group": "NH₂", "length_ang": 1.749, "bond_order": 0.74, "charge": -1.0, "hydrogen_bonds_accepted": 1, "angle_from_the_leaving_atom": 124}, {"atoms": "Si2–N3", "group": "NH₃", "length_ang": 1.984, "bond_order": 0.42, "charge": -0.77, "hydrogen_bonds_accepted": 0, "angle_from_the_leaving_atom": 91}, {"atoms": "Si2–F4", "group": "F", "length_ang": 1.715, "bond_order": 0.49, "charge": -0.63, "hydrogen_bonds_accepted": 0, "angle_from_the_leaving_atom": 92}, {"atoms": "Si2–O10", "group": "OH", "length_ang": 1.687, "bond_order": 0.68, "charge": -0.88, "hydrogen_bonds_accepted": 1, "angle_from_the_leaving_atom": 118}]}, {"point": "saddle 4", "what": "Between the two ends of its descents, H25 moves from O7 to N3.", "unstable_mode_per_cm": "643i", "that_mode_mostly_changes": ["O7–H25", "N3–H25"], "free_energy_at_25_C_kJ_per_mol": {"ωB97M-V": -9.8, "PBE0-D3(BJ)": -19.4, "r²SCAN-D4": -28.1, "LC-ωPBE-D3(BJ)": -17.5, "ωB97M-V in C-PCM": -0.9}, "energy_without_thermal_terms_by_ωB97M-V_kJ_per_mol": -69.9, "note": "By ωB97M-V, with the thermal terms, it lies under a neighbouring minimum, and so is no barrier from that side.", "centre": "Si2", "centre's_charge": 1.84, "centre's_neighbours": [{"atoms": "Si2–N5", "group": "NH(Si), which leaves", "length_ang": 1.722, "bond_order": 0.78, "charge": -1.18, "hydrogen_bonds_accepted": 0}, {"atoms": "Si2–N1", "group": "NH₃", "length_ang": 1.961, "bond_order": 0.45, "charge": -0.78, "hydrogen_bonds_accepted": 0, "angle_from_the_leaving_atom": 91}, {"atoms": "Si2–N3", "group": "NH₃", "length_ang": 1.811, "bond_order": 0.6, "charge": -0.88, "hydrogen_bonds_accepted": 0, "angle_from_the_leaving_atom": 118}, {"atoms": "Si2–F4", "group": "F", "length_ang": 1.715, "bond_order": 0.49, "charge": -0.63, "hydrogen_bonds_accepted": 0, "angle_from_the_leaving_atom": 91}, {"atoms": "Si2–O10", "group": "OH", "length_ang": 1.669, "bond_order": 0.73, "charge": -0.91, "hydrogen_bonds_accepted": 0, "angle_from_the_leaving_atom": 125}], "other_changing_bonds": [{"atoms": "N3–H25", "length_ang": 1.232, "bond_order": 0.49}, {"atoms": "O7–H25", "length_ang": 1.282, "bond_order": 0.36}]}, {"point": "intermediate 4", "what": "an adduct", "molecules": "Si₂H₁₁N₃OF⁺ + HO₂⁻ + 2 H₂O", "free_energy_at_25_C_kJ_per_mol": {"ωB97M-V": 2.1, "PBE0-D3(BJ)": -7.6, "r²SCAN-D4": -18.3, "LC-ωPBE-D3(BJ)": -4.4, "ωB97M-V in C-PCM": 11.5}, "energy_without_thermal_terms_by_ωB97M-V_kJ_per_mol": -71.4, "centre": "Si2", "centre's_charge": 1.84, "centre's_neighbours": [{"atoms": "Si2–N5", "group": "NH(Si), which leaves", "length_ang": 1.727, "bond_order": 0.78, "charge": -1.18, "hydrogen_bonds_accepted": 1}, {"atoms": "Si2–N1", "group": "NH₃", "length_ang": 1.957, "bond_order": 0.45, "charge": -0.78, "hydrogen_bonds_accepted": 0, "angle_from_the_leaving_atom": 91}, {"atoms": "Si2–N3", "group": "NH₃", "length_ang": 1.83, "bond_order": 0.58, "charge": -0.84, "hydrogen_bonds_accepted": 0, "angle_from_the_leaving_atom": 116}, {"atoms": "Si2–F4", "group": "F", "length_ang": 1.71, "bond_order": 0.49, "charge": -0.63, "hydrogen_bonds_accepted": 0, "angle_from_the_leaving_atom": 91}, {"atoms": "Si2–O10", "group": "OH", "length_ang": 1.664, "bond_order": 0.75, "charge": -0.9, "hydrogen_bonds_accepted": 0, "angle_from_the_leaving_atom": 126}]}, {"point": "saddle 5", "what": "Between the two ends of its descents, Si2–O7 forms.", "unstable_mode_per_cm": "81i", "that_mode_mostly_changes": ["Si2–O7"], "free_energy_at_25_C_kJ_per_mol": {"ωB97M-V": 31.4, "PBE0-D3(BJ)": 26.4, "r²SCAN-D4": 13.8, "LC-ωPBE-D3(BJ)": 27.2, "ωB97M-V in C-PCM": 37.6}, "energy_without_thermal_terms_by_ωB97M-V_kJ_per_mol": -43.0, "centre": "Si2", "centre's_charge": 1.85, "centre's_neighbours": [{"atoms": "Si2–N5", "group": "NH(Si), which leaves", "length_ang": 1.721, "bond_order": 0.74, "charge": -1.21, "hydrogen_bonds_accepted": 0}, {"atoms": "Si2–N1", "group": "NH₃", "length_ang": 1.931, "bond_order": 0.49, "charge": -0.77, "hydrogen_bonds_accepted": 0, "angle_from_the_leaving_atom": 99}, {"atoms": "Si2–N3", "group": "NH₃", "length_ang": 1.918, "bond_order": 0.49, "charge": -0.76, "hydrogen_bonds_accepted": 0, "angle_from_the_leaving_atom": 99}, {"atoms": "Si2–F4", "group": "F", "length_ang": 1.655, "bond_order": 0.57, "charge": -0.6, "hydrogen_bonds_accepted": 0, "angle_from_the_leaving_atom": 107}, {"atoms": "Si2–O7", "group": "O(O)", "length_ang": 3.065, "bond_order": 0.06, "charge": -0.58, "hydrogen_bonds_accepted": 2, "angle_from_the_leaving_atom": 178}, {"atoms": "Si2–O10", "group": "OH", "length_ang": 1.683, "bond_order": 0.69, "charge": -0.88, "hydrogen_bonds_accepted": 1, "angle_from_the_leaving_atom": 108}]}, {"point": "intermediate 5", "what": "an adduct", "molecules": "Si₂H₁₂N₃O₃F + 2 H₂O", "free_energy_at_25_C_kJ_per_mol": {"ωB97M-V": -33.3, "PBE0-D3(BJ)": -28.7, "r²SCAN-D4": -44.0, "LC-ωPBE-D3(BJ)": -33.2, "ωB97M-V in C-PCM": -29.2}, "energy_without_thermal_terms_by_ωB97M-V_kJ_per_mol": -118.0, "centre": "Si2", "centre's_charge": 1.79, "centre's_neighbours": [{"atoms": "Si2–N5", "group": "NH(Si), which leaves", "length_ang": 1.785, "bond_order": 0.65, "charge": -1.2, "hydrogen_bonds_accepted": 0}, {"atoms": "Si2–N1", "group": "NH₃", "length_ang": 1.979, "bond_order": 0.42, "charge": -0.75, "hydrogen_bonds_accepted": 0, "angle_from_the_leaving_atom": 93}, {"atoms": "Si2–N3", "group": "NH₃", "length_ang": 1.978, "bond_order": 0.42, "charge": -0.75, "hydrogen_bonds_accepted": 0, "angle_from_the_leaving_atom": 92}, {"atoms": "Si2–F4", "group": "F", "length_ang": 1.719, "bond_order": 0.47, "charge": -0.64, "hydrogen_bonds_accepted": 0, "angle_from_the_leaving_atom": 90}, {"atoms": "Si2–O7", "group": "O(O)", "length_ang": 1.823, "bond_order": 0.52, "charge": -0.58, "hydrogen_bonds_accepted": 0, "angle_from_the_leaving_atom": 173}, {"atoms": "Si2–O10", "group": "OH", "length_ang": 1.733, "bond_order": 0.6, "charge": -0.91, "hydrogen_bonds_accepted": 1, "angle_from_the_leaving_atom": 93}]}, {"point": "saddle 6", "what": "Between the two ends of its descents, H23 moves from O8 to N5.", "unstable_mode_per_cm": "775i", "that_mode_mostly_changes": ["O8–H23", "N5–H23"], "free_energy_at_25_C_kJ_per_mol": {"ωB97M-V": -11.0, "PBE0-D3(BJ)": -15.8, "r²SCAN-D4": -33.6, "LC-ωPBE-D3(BJ)": -19.1, "ωB97M-V in C-PCM": -1.1}, "energy_without_thermal_terms_by_ωB97M-V_kJ_per_mol": -83.6, "note": "By ωB97M-V, with the thermal terms, it lies under a neighbouring minimum, and so is no barrier from that side.", "centre": "Si2", "centre's_charge": 1.78, "centre's_neighbours": [{"atoms": "Si2–N5", "group": "NH₂(Si), which leaves", "length_ang": 1.884, "bond_order": 0.52, "charge": -1.03, "hydrogen_bonds_accepted": 0}, {"atoms": "Si2–N1", "group": "NH₃", "length_ang": 1.958, "bond_order": 0.45, "charge": -0.76, "hydrogen_bonds_accepted": 0, "angle_from_the_leaving_atom": 91}, {"atoms": "Si2–N3", "group": "NH₃", "length_ang": 1.959, "bond_order": 0.45, "charge": -0.75, "hydrogen_bonds_accepted": 0, "angle_from_the_leaving_atom": 171}, {"atoms": "Si2–F4", "group": "F", "length_ang": 1.709, "bond_order": 0.49, "charge": -0.63, "hydrogen_bonds_accepted": 0, "angle_from_the_leaving_atom": 91}, {"atoms": "Si2–O7", "group": "O(O)", "length_ang": 1.796, "bond_order": 0.55, "charge": -0.58, "hydrogen_bonds_accepted": 1, "angle_from_the_leaving_atom": 89}, {"atoms": "Si2–O10", "group": "OH", "length_ang": 1.723, "bond_order": 0.62, "charge": -0.95, "hydrogen_bonds_accepted": 0, "angle_from_the_leaving_atom": 98}], "other_changing_bonds": [{"atoms": "N5–H23", "length_ang": 1.214, "bond_order": 0.5}, {"atoms": "O8–H23", "length_ang": 1.293, "bond_order": 0.35}]}, {"point": "intermediate 6", "what": "an adduct", "molecules": "Si₂H₁₂N₃O₃F + 2 H₂O", "free_energy_at_25_C_kJ_per_mol": {"ωB97M-V": -6.8, "PBE0-D3(BJ)": -8.5, "r²SCAN-D4": -24.6, "LC-ωPBE-D3(BJ)": -12.6, "ωB97M-V in C-PCM": 4.9}, "energy_without_thermal_terms_by_ωB97M-V_kJ_per_mol": -93.4, "centre": "Si2", "centre's_charge": 1.8, "centre's_neighbours": [{"atoms": "Si2–N5", "group": "NH₂(Si), which leaves", "length_ang": 1.986, "bond_order": 0.43, "charge": -0.94, "hydrogen_bonds_accepted": 0}, {"atoms": "Si2–N1", "group": "NH₃", "length_ang": 1.951, "bond_order": 0.46, "charge": -0.76, "hydrogen_bonds_accepted": 0, "angle_from_the_leaving_atom": 175}, {"atoms": "Si2–N3", "group": "NH₃", "length_ang": 1.939, "bond_order": 0.47, "charge": -0.77, "hydrogen_bonds_accepted": 0, "angle_from_the_leaving_atom": 88}, {"atoms": "Si2–F4", "group": "F", "length_ang": 1.713, "bond_order": 0.48, "charge": -0.64, "hydrogen_bonds_accepted": 0, "angle_from_the_leaving_atom": 89}, {"atoms": "Si2–O7", "group": "O(O)", "length_ang": 1.743, "bond_order": 0.61, "charge": -0.64, "hydrogen_bonds_accepted": 0, "angle_from_the_leaving_atom": 91}, {"atoms": "Si2–O10", "group": "OH", "length_ang": 1.714, "bond_order": 0.63, "charge": -0.94, "hydrogen_bonds_accepted": 0, "angle_from_the_leaving_atom": 92}]}, {"point": "saddle 7", "what": "Between the two ends of its descents, H12 moves from N1 to O9.", "unstable_mode_per_cm": "808i", "that_mode_mostly_changes": ["N1–H12", "O9–H12"], "free_energy_at_25_C_kJ_per_mol": {"ωB97M-V": 8.2, "PBE0-D3(BJ)": 5.6, "r²SCAN-D4": -11.1, "LC-ωPBE-D3(BJ)": 2.9, "ωB97M-V in C-PCM": 12.4}, "energy_without_thermal_terms_by_ωB97M-V_kJ_per_mol": -69.3, "centre": "Si2", "centre's_charge": 1.78, "centre's_neighbours": [{"atoms": "Si2–N5", "group": "NH₂(Si), which leaves", "length_ang": 1.967, "bond_order": 0.44, "charge": -0.93, "hydrogen_bonds_accepted": 0}, {"atoms": "Si2–N1", "group": "NH₂", "length_ang": 1.855, "bond_order": 0.58, "charge": -0.91, "hydrogen_bonds_accepted": 1, "angle_from_the_leaving_atom": 92}, {"atoms": "Si2–N3", "group": "NH₃", "length_ang": 1.944, "bond_order": 0.46, "charge": -0.76, "hydrogen_bonds_accepted": 0, "angle_from_the_leaving_atom": 174}, {"atoms": "Si2–F4", "group": "F", "length_ang": 1.729, "bond_order": 0.47, "charge": -0.63, "hydrogen_bonds_accepted": 0, "angle_from_the_leaving_atom": 90}, {"atoms": "Si2–O7", "group": "O(O)", "length_ang": 1.804, "bond_order": 0.53, "charge": -0.59, "hydrogen_bonds_accepted": 0, "angle_from_the_leaving_atom": 88}, {"atoms": "Si2–O10", "group": "OH", "length_ang": 1.735, "bond_order": 0.61, "charge": -0.96, "hydrogen_bonds_accepted": 0, "angle_from_the_leaving_atom": 92}], "other_changing_bonds": [{"atoms": "N1–H12", "length_ang": 1.353, "bond_order": 0.39}, {"atoms": "O9–H12", "length_ang": 1.167, "bond_order": 0.48}]}, {"point": "intermediate 7", "what": "an adduct", "molecules": "Si₂H₁₂N₃O₃F + 2 H₂O", "free_energy_at_25_C_kJ_per_mol": {"ωB97M-V": -6.4, "PBE0-D3(BJ)": -2.0, "r²SCAN-D4": -15.6, "LC-ωPBE-D3(BJ)": -8.7, "ωB97M-V in C-PCM": 1.0}, "energy_without_thermal_terms_by_ωB97M-V_kJ_per_mol": -91.1, "centre": "Si2", "centre's_charge": 1.78, "centre's_neighbours": [{"atoms": "Si2–N5", "group": "NH₂(Si), which leaves", "length_ang": 1.991, "bond_order": 0.42, "charge": -0.92, "hydrogen_bonds_accepted": 0}, {"atoms": "Si2–N1", "group": "NH₂", "length_ang": 1.8, "bond_order": 0.65, "charge": -1.0, "hydrogen_bonds_accepted": 1, "angle_from_the_leaving_atom": 92}, {"atoms": "Si2–N3", "group": "NH₃", "length_ang": 1.967, "bond_order": 0.44, "charge": -0.75, "hydrogen_bonds_accepted": 0, "angle_from_the_leaving_atom": 171}, {"atoms": "Si2–F4", "group": "F", "length_ang": 1.737, "bond_order": 0.47, "charge": -0.63, "hydrogen_bonds_accepted": 0, "angle_from_the_leaving_atom": 86}, {"atoms": "Si2–O7", "group": "O(O)", "length_ang": 1.805, "bond_order": 0.52, "charge": -0.55, "hydrogen_bonds_accepted": 0, "angle_from_the_leaving_atom": 87}, {"atoms": "Si2–O10", "group": "OH", "length_ang": 1.731, "bond_order": 0.6, "charge": -0.91, "hydrogen_bonds_accepted": 1, "angle_from_the_leaving_atom": 92}], "imaginary_modes_counted_as_real_per_cm": ["58i"]}, {"point": "saddle 8", "what": "Between the two ends of its descents, Si2–N5 breaks.", "unstable_mode_per_cm": "40i", "that_mode_mostly_changes": ["Si2–N5"], "free_energy_at_25_C_kJ_per_mol": {"ωB97M-V": 9.1, "PBE0-D3(BJ)": 10.1, "r²SCAN-D4": -5.7, "LC-ωPBE-D3(BJ)": 10.2, "ωB97M-V in C-PCM": 11.2}, "energy_without_thermal_terms_by_ωB97M-V_kJ_per_mol": -59.9, "centre": "Si2", "centre's_charge": 1.84, "centre's_neighbours": [{"atoms": "Si2–N5", "group": "NH₂(Si), which leaves", "length_ang": 2.949, "bond_order": 0.07, "charge": -1.01, "hydrogen_bonds_accepted": 0}, {"atoms": "Si2–N1", "group": "NH₃", "length_ang": 1.951, "bond_order": 0.45, "charge": -0.75, "hydrogen_bonds_accepted": 0, "angle_from_the_leaving_atom": 84}, {"atoms": "Si2–N3", "group": "NH₂", "length_ang": 1.799, "bond_order": 0.66, "charge": -0.99, "hydrogen_bonds_accepted": 1, "angle_from_the_leaving_atom": 80}, {"atoms": "Si2–F4", "group": "F", "length_ang": 1.671, "bond_order": 0.54, "charge": -0.61, "hydrogen_bonds_accepted": 0, "angle_from_the_leaving_atom": 74}, {"atoms": "Si2–O7", "group": "O(O)", "length_ang": 1.753, "bond_order": 0.6, "charge": -0.58, "hydrogen_bonds_accepted": 0, "angle_from_the_leaving_atom": 73}, {"atoms": "Si2–O10", "group": "OH", "length_ang": 1.658, "bond_order": 0.72, "charge": -0.95, "hydrogen_bonds_accepted": 0, "angle_from_the_leaving_atom": 176}]}, {"point": "the products' complex", "molecules": "SiH₇N₂O₃F + SiH₅N + 2 H₂O", "free_energy_at_25_C_kJ_per_mol": {"ωB97M-V": -31.2, "PBE0-D3(BJ)": -29.6, "r²SCAN-D4": -42.4, "LC-ωPBE-D3(BJ)": -30.6, "ωB97M-V in C-PCM": -29.6}, "energy_without_thermal_terms_by_ωB97M-V_kJ_per_mol": -100.9, "centre": "Si2", "centre's_charge": 1.85, "centre's_neighbours": [{"atoms": "Si2–N5", "group": "NH₂(Si), which leaves", "length_ang": 5.123, "bond_order": 0, "charge": -1.01, "hydrogen_bonds_accepted": 1}, {"atoms": "Si2–N1", "group": "NH₃", "length_ang": 1.962, "bond_order": 0.43, "charge": -0.77, "hydrogen_bonds_accepted": 0}, {"atoms": "Si2–N3", "group": "NH₂", "length_ang": 1.727, "bond_order": 0.78, "charge": -1.03, "hydrogen_bonds_accepted": 1}, {"atoms": "Si2–F4", "group": "F", "length_ang": 1.695, "bond_order": 0.51, "charge": -0.64, "hydrogen_bonds_accepted": 0}, {"atoms": "Si2–O7", "group": "O(O)", "length_ang": 1.723, "bond_order": 0.61, "charge": -0.54, "hydrogen_bonds_accepted": 1}, {"atoms": "Si2–O10", "group": "OH", "length_ang": 1.673, "bond_order": 0.72, "charge": -0.92, "hydrogen_bonds_accepted": 0}]}], "another_path": {"mechanism": "associative: the centre takes a new group, and the bond breaks afterwards", "points": ["the reactants' complex", "saddle 1", "intermediate 1", "saddle 2", "intermediate 2", "saddle 3", "intermediate 3", {"point": "saddle 9", "what": "Between the two ends of its descents, H22 moves from O9 to O11, H24 moves from O10 to O9 and H27 moves from O11 to N3.", "unstable_mode_per_cm": "890i", "that_mode_mostly_changes": ["O11–H22", "O9–H22"], "free_energy_at_25_C_kJ_per_mol": {"ωB97M-V": 32.4, "PBE0-D3(BJ)": 19.5, "r²SCAN-D4": 7.3, "LC-ωPBE-D3(BJ)": 23.6, "ωB97M-V in C-PCM": 38.8}, "energy_without_thermal_terms_by_ωB97M-V_kJ_per_mol": -31.0, "centre": "Si2", "centre's_charge": 1.84, "centre's_neighbours": [{"atoms": "Si2–N5", "group": "NH(Si), which leaves", "length_ang": 1.715, "bond_order": 0.82, "charge": -1.18, "hydrogen_bonds_accepted": 0}, {"atoms": "Si2–N1", "group": "NH₃", "length_ang": 2.005, "bond_order": 0.42, "charge": -0.78, "hydrogen_bonds_accepted": 0, "angle_from_the_leaving_atom": 89}, {"atoms": "Si2–N3", "group": "NH₃", "length_ang": 1.847, "bond_order": 0.56, "charge": -0.81, "hydrogen_bonds_accepted": 0, "angle_from_the_leaving_atom": 122}, {"atoms": "Si2–F4", "group": "F", "length_ang": 1.702, "bond_order": 0.5, "charge": -0.63, "hydrogen_bonds_accepted": 0, "angle_from_the_leaving_atom": 91}, {"atoms": "Si2–O10", "group": "OH", "length_ang": 1.651, "bond_order": 0.74, "charge": -0.92, "hydrogen_bonds_accepted": 1, "angle_from_the_leaving_atom": 124}], "other_changing_bonds": [{"atoms": "N3–H27", "length_ang": 1.097, "bond_order": 0.67}, {"atoms": "O9–H22", "length_ang": 1.189, "bond_order": 0.46}, {"atoms": "O9–H24", "length_ang": 1.505, "bond_order": 0.22}, {"atoms": "O10–H24", "length_ang": 1.038, "bond_order": 0.63}, {"atoms": "O11–H22", "length_ang": 1.243, "bond_order": 0.41}, {"atoms": "O11–H27", "length_ang": 1.561, "bond_order": 0.19}]}, {"point": "intermediate 8", "what": "an adduct", "molecules": "Si₂H₁₀N₃OF + H₂O₂ + 2 H₂O", "free_energy_at_25_C_kJ_per_mol": {"ωB97M-V": -13.1, "PBE0-D3(BJ)": -18.9, "r²SCAN-D4": -29.9, "LC-ωPBE-D3(BJ)": -17.5, "ωB97M-V in C-PCM": -6.2}, "energy_without_thermal_terms_by_ωB97M-V_kJ_per_mol": -91.4, "centre": "Si2", "centre's_charge": 1.81, "centre's_neighbours": [{"atoms": "Si2–N5", "group": "NH(Si), which leaves", "length_ang": 1.733, "bond_order": 0.75, "charge": -1.2, "hydrogen_bonds_accepted": 0}, {"atoms": "Si2–N1", "group": "NH₃", "length_ang": 1.97, "bond_order": 0.44, "charge": -0.77, "hydrogen_bonds_accepted": 0, "angle_from_the_leaving_atom": 91}, {"atoms": "Si2–N3", "group": "NH₃", "length_ang": 2.005, "bond_order": 0.41, "charge": -0.76, "hydrogen_bonds_accepted": 0, "angle_from_the_leaving_atom": 92}, {"atoms": "Si2–F4", "group": "F", "length_ang": 1.657, "bond_order": 0.56, "charge": -0.61, "hydrogen_bonds_accepted": 0, "angle_from_the_leaving_atom": 116}, {"atoms": "Si2–O10", "group": "O", "length_ang": 1.6, "bond_order": 0.92, "charge": -1.08, "hydrogen_bonds_accepted": 2, "angle_from_the_leaving_atom": 125}]}, {"point": "saddle 10", "what": "Between the two ends of its descents, Si2–O7 forms and H24 moves from O8 to O10.", "unstable_mode_per_cm": "82i", "that_mode_mostly_changes": ["Si2–O7"], "free_energy_at_25_C_kJ_per_mol": {"ωB97M-V": 28.3, "PBE0-D3(BJ)": 24.9, "r²SCAN-D4": 9.6, "LC-ωPBE-D3(BJ)": 25.6, "ωB97M-V in C-PCM": 41.4}, "energy_without_thermal_terms_by_ωB97M-V_kJ_per_mol": -44.4, "centre": "Si2", "centre's_charge": 1.85, "centre's_neighbours": [{"atoms": "Si2–N5", "group": "NH(Si), which leaves", "length_ang": 1.72, "bond_order": 0.74, "charge": -1.21, "hydrogen_bonds_accepted": 0}, {"atoms": "Si2–N1", "group": "NH₃", "length_ang": 1.958, "bond_order": 0.44, "charge": -0.76, "hydrogen_bonds_accepted": 0, "angle_from_the_leaving_atom": 98}, {"atoms": "Si2–N3", "group": "NH₃", "length_ang": 1.966, "bond_order": 0.44, "charge": -0.75, "hydrogen_bonds_accepted": 0, "angle_from_the_leaving_atom": 98}, {"atoms": "Si2–F4", "group": "F", "length_ang": 1.663, "bond_order": 0.55, "charge": -0.61, "hydrogen_bonds_accepted": 0, "angle_from_the_leaving_atom": 105}, {"atoms": "Si2–O7", "group": "OH(O)", "length_ang": 2.967, "bond_order": 0.06, "charge": -0.48, "hydrogen_bonds_accepted": 0, "angle_from_the_leaving_atom": 177}, {"atoms": "Si2–O10", "group": "OH", "length_ang": 1.636, "bond_order": 0.8, "charge": -0.99, "hydrogen_bonds_accepted": 0, "angle_from_the_leaving_atom": 112}], "other_changing_bonds": [{"atoms": "O8–H24", "length_ang": 1.428, "bond_order": 0.25}, {"atoms": "O10–H24", "length_ang": 1.061, "bond_order": 0.6}]}, {"point": "intermediate 9", "what": "an adduct", "molecules": "Si₂H₁₂N₃O₃F + 2 H₂O", "free_energy_at_25_C_kJ_per_mol": {"ωB97M-V": 13.8, "PBE0-D3(BJ)": 16.9, "r²SCAN-D4": -0.1, "LC-ωPBE-D3(BJ)": 13.5, "ωB97M-V in C-PCM": 22.5}, "energy_without_thermal_terms_by_ωB97M-V_kJ_per_mol": -69.6, "centre": "Si2", "centre's_charge": 1.8, "centre's_neighbours": [{"atoms": "Si2–N5", "group": "NH(Si), which leaves", "length_ang": 1.761, "bond_order": 0.68, "charge": -1.2, "hydrogen_bonds_accepted": 0}, {"atoms": "Si2–N1", "group": "NH₃", "length_ang": 1.958, "bond_order": 0.44, "charge": -0.75, "hydrogen_bonds_accepted": 0, "angle_from_the_leaving_atom": 95}, {"atoms": "Si2–N3", "group": "NH₃", "length_ang": 1.964, "bond_order": 0.44, "charge": -0.75, "hydrogen_bonds_accepted": 0, "angle_from_the_leaving_atom": 95}, {"atoms": "Si2–F4", "group": "F", "length_ang": 1.703, "bond_order": 0.49, "charge": -0.63, "hydrogen_bonds_accepted": 0, "angle_from_the_leaving_atom": 94}, {"atoms": "Si2–O7", "group": "OH(O)", "length_ang": 1.995, "bond_order": 0.36, "charge": -0.4, "hydrogen_bonds_accepted": 0, "angle_from_the_leaving_atom": 174}, {"atoms": "Si2–O10", "group": "OH", "length_ang": 1.692, "bond_order": 0.67, "charge": -0.98, "hydrogen_bonds_accepted": 0, "angle_from_the_leaving_atom": 98}]}, {"point": "saddle 11", "what": "Between the two ends of its descents, H12 moves from O9 to O11, H23 moves from O7 to O9 and H27 moves from O11 to O8.", "unstable_mode_per_cm": "717i", "that_mode_mostly_changes": ["O11–H12", "O9–H23", "O9–H12", "O7–H23"], "free_energy_at_25_C_kJ_per_mol": {"ωB97M-V": 32.1, "PBE0-D3(BJ)": 25.9, "r²SCAN-D4": 3.6, "LC-ωPBE-D3(BJ)": 25.4, "ωB97M-V in C-PCM": 32.7}, "energy_without_thermal_terms_by_ωB97M-V_kJ_per_mol": -38.5, "centre": "Si2", "centre's_charge": 1.8, "centre's_neighbours": [{"atoms": "Si2–N5", "group": "NH(Si), which leaves", "length_ang": 1.761, "bond_order": 0.68, "charge": -1.2, "hydrogen_bonds_accepted": 0}, {"atoms": "Si2–N1", "group": "NH₃", "length_ang": 1.959, "bond_order": 0.44, "charge": -0.75, "hydrogen_bonds_accepted": 0, "angle_from_the_leaving_atom": 94}, {"atoms": "Si2–N3", "group": "NH₃", "length_ang": 1.959, "bond_order": 0.45, "charge": -0.75, "hydrogen_bonds_accepted": 0, "angle_from_the_leaving_atom": 95}, {"atoms": "Si2–F4", "group": "F", "length_ang": 1.697, "bond_order": 0.5, "charge": -0.64, "hydrogen_bonds_accepted": 0, "angle_from_the_leaving_atom": 95}, {"atoms": "Si2–O7", "group": "OH(O)", "length_ang": 1.994, "bond_order": 0.36, "charge": -0.41, "hydrogen_bonds_accepted": 0, "angle_from_the_leaving_atom": 175}, {"atoms": "Si2–O10", "group": "OH", "length_ang": 1.699, "bond_order": 0.64, "charge": -0.95, "hydrogen_bonds_accepted": 0, "angle_from_the_leaving_atom": 95}], "other_changing_bonds": [{"atoms": "O7–H23", "length_ang": 1.124, "bond_order": 0.52}, {"atoms": "O8–H27", "length_ang": 1.05, "bond_order": 0.62}, {"atoms": "O9–H12", "length_ang": 1.115, "bond_order": 0.53}, {"atoms": "O9–H23", "length_ang": 1.329, "bond_order": 0.33}, {"atoms": "O11–H12", "length_ang": 1.345, "bond_order": 0.33}, {"atoms": "O11–H27", "length_ang": 1.5, "bond_order": 0.23}]}, "intermediate 5", "saddle 6", "intermediate 6", "saddle 7", "intermediate 7", "saddle 8", "the products' complex"]}, "net_reaction": {"about": "That bond's reaction with the neutral reagent, between separate molecules in the continuum with no explicit water, each at 1 mol/L but for water, which is pure. Against eight measured equilibria, ωB97M-V's net reactions are 28 kJ/mol (109%) too favourable for the four in which HF replaces a borate's OH, and 6 (47%) off on average for the rest.", "smiles": "N[Si](N)(F)N[SiH3] + OO >> N[SiH3] + N[Si](N)(F)OO", "free_energy_at_25_C_kJ_per_mol": {"ωB97M-V": -17.9, "PBE0-D3(BJ)": -13.3, "r²SCAN-D4": -22.1, "LC-ωPBE-D3(BJ)": -12.0, "CCSD(T)": -17.3, "ωB97M-V in C-PCM": -21.9}, "energy_without_thermal_terms_by_ωB97M-V_kJ_per_mol": -13.6}, "other_saddles_or_held_points": {"about": "These are the structures' own B3LYP-D4 energies, with no thermal terms, above the reactants' complex. None is on the paths above.", "list": [{"between": ["intermediate 8", "intermediate 4"], "is_a_saddle": true, "energy_kJ_per_mol": -15.5, "changing_bonds_ang": ["O–H 1.24", "O–H 1.18"]}, {"between": ["intermediate 6", "an adduct"], "is_a_saddle": true, "energy_kJ_per_mol": -8.3, "changing_bonds_ang": ["O–H 1.18", "O–H 1.26"]}, {"between": ["the products' complex", "intermediate 6"], "is_a_saddle": true, "energy_kJ_per_mol": -1.9, "changing_bonds_ang": ["Si–N 2.60"]}, {"between": ["the products' complex", "a side reaction's product"], "is_a_saddle": true, "energy_kJ_per_mol": 6.6, "changing_bonds_ang": ["Si–N 2.56", "Si–O 3.14"]}, {"between": ["intermediate 5", "intermediate 3"], "is_a_saddle": true, "energy_kJ_per_mol": 34.2, "changing_bonds_ang": ["Si–O 2.94", "N–H 1.07", "O–H 1.65"]}, {"between": ["intermediate 3", "intermediate 1"], "is_a_saddle": true, "energy_kJ_per_mol": 38.1, "changing_bonds_ang": ["N–H 1.21", "O–H 1.61", "O–H 1.32", "O–H 1.47", "O–H 1.05"]}]}, "starts_in_the_search": 7495, "doubts": ["Some of these results are doubtful; see the notes after them."], "series": ["Si–NHSiH₃, with NH₂ or F on the centre, in which what changes is the number of F groups on the centre", "Si(NH₂)₂F–NHSiH₃ with each etchant"], "structures_ang": {"the separate cluster": ["N 1.978 -0.869 -0.623", "Si 0.960 0.347 0.002", "N 0.680 -0.005 1.632", "F 1.819 1.703 -0.305", "N -0.572 0.676 -0.695", "Si -2.114 -0.007 -0.296", "H 1.685 -1.843 -0.571", "H 2.507 -0.700 -1.476", "H 1.382 -0.459 2.212", "H -0.009 0.494 2.191", "H -0.570 1.290 -1.511", "H -3.070 0.368 -1.366", "H -2.635 0.493 1.004", "H -2.042 -1.488 -0.196"], "the reactants' complex": ["N 0.273 0.744 -1.987", "Si -1.225 0.282 -1.289", "N -1.177 -1.429 -1.113", "F -2.474 0.713 -2.249", "N -1.569 1.098 0.157", "Si -2.896 2.132 0.581", "O 0.002 -2.200 1.274", "O 1.036 -3.123 0.876", "O 3.242 -1.616 0.682", "O 0.642 0.405 2.182", "O 2.306 0.839 -0.036", "H 1.287 0.685 1.498", "H 0.639 0.156 -2.739", "H 3.648 -1.501 1.555", "H -0.398 -1.917 0.396", "H -0.889 0.939 0.914", "H -2.681 2.575 1.979", "H -4.202 1.430 0.489", "H -2.974 3.324 -0.302", "H 0.353 1.722 -2.272", "H 1.619 0.803 -0.756", "H 2.900 1.570 -0.265", "H 0.488 -0.540 1.971", "H 2.964 -0.707 0.407", "H -0.688 -1.954 -1.841", "H 1.850 -2.544 0.824", "H -2.075 -1.885 -0.937"], "saddle 1": ["N -0.280 1.158 0.995", "Si -1.020 -0.122 0.076", "N -1.042 0.213 -1.629", "F -2.609 0.201 0.394", "N -0.953 -1.730 0.662", "Si -2.245 -2.672 1.332", "O -0.845 2.958 -1.691", "O 0.303 3.092 -0.819", "O 2.320 1.513 -1.778", "O 1.344 -0.557 -0.389", "O 2.538 -0.963 2.106", "H 3.170 1.859 -1.468", "H 0.629 0.949 1.408", "H -0.284 -0.170 -2.192", "H -0.931 1.954 -1.786", "H 0.080 2.459 -0.052", "H -3.372 -2.830 0.378", "H -1.692 -4.010 1.653", "H -2.803 -2.077 2.575", "H -0.886 1.520 1.734", "H -0.043 -2.188 0.663", "H 1.646 2.180 -1.495", "H 3.476 -0.736 2.031", "H 1.774 0.189 -0.897", "H -1.929 -0.022 -2.079", "H 1.479 -1.347 -0.936", "H 2.175 -0.822 1.203"], "intermediate 1": ["N -0.259 1.212 1.003", "Si -0.731 -0.128 -0.041", "N -0.878 0.298 -1.737", "F -2.394 0.154 0.238", "N -0.828 -1.750 0.552", "Si -2.214 -2.514 1.240", "O -0.727 3.027 -1.694", "O 0.349 3.183 -0.738", "O 2.394 1.581 -1.575", "O 1.162 -0.441 -0.405", "O 2.568 -1.169 1.732", "H 2.393 1.492 -2.541", "H 0.622 1.112 1.508", "H -1.808 0.147 -2.128", "H -0.773 2.019 -1.810", "H 0.094 2.523 0.003", "H -3.349 -2.658 0.290", "H -1.798 -3.879 1.658", "H -2.734 -1.808 2.440", "H -0.978 1.504 1.665", "H 0.004 -2.333 0.487", "H 1.714 2.273 -1.374", "H 3.026 -2.018 1.619", "H 1.712 -0.726 0.380", "H -0.189 -0.088 -2.381", "H 1.662 0.302 -0.864", "H 1.960 -1.315 2.474"], "saddle 2": ["N -0.100 1.149 0.998", "Si -0.761 -0.140 -0.101", "N -1.012 0.431 -1.720", "F -2.355 0.258 0.362", "N -0.904 -1.744 0.507", "Si -2.259 -2.420 1.344", "O -0.459 3.193 -1.410", "O 0.654 3.056 -0.472", "O 2.345 1.462 -1.650", "O 1.043 -0.526 -0.607", "O 2.553 -1.606 1.281", "H 2.244 1.524 -2.612", "H 0.729 0.859 1.525", "H -1.979 0.460 -2.040", "H -0.674 2.243 -1.631", "H 0.259 2.114 0.333", "H -1.885 -3.809 1.716", "H -2.593 -1.681 2.589", "H -3.493 -2.484 0.518", "H -0.790 1.475 1.680", "H -0.130 -2.386 0.349", "H 1.738 2.177 -1.260", "H 3.055 -0.942 1.780", "H 1.632 -0.923 0.102", "H -0.415 0.079 -2.466", "H 1.577 0.213 -1.061", "H 1.981 -2.030 1.942"], "intermediate 2": ["N -0.446 1.180 0.965", "Si -0.710 -0.230 -0.207", "N -0.810 0.293 -1.851", "F -2.394 -0.070 0.016", "N -0.701 -1.805 0.477", "Si -2.053 -2.657 1.145", "O -0.609 3.155 -1.663", "O 0.340 3.221 -0.545", "O 2.300 1.798 -1.288", "O 1.159 -0.305 -0.409", "O 2.573 -1.186 1.639", "H 1.532 2.458 -1.035", "H 0.290 1.002 1.655", "H -0.064 0.049 -2.499", "H -0.705 2.178 -1.808", "H -0.136 2.071 0.410", "H -3.123 -2.933 0.151", "H -1.535 -3.959 1.638", "H -2.676 -1.942 2.288", "H -1.296 1.419 1.485", "H 0.180 -2.315 0.493", "H 2.367 1.818 -2.254", "H 2.862 -2.104 1.511", "H 1.701 -0.644 0.364", "H -1.716 0.206 -2.307", "H 1.651 0.513 -0.804", "H 2.021 -1.211 2.437"], "saddle 3": ["N -0.486 1.196 0.985", "Si -0.718 -0.227 -0.201", "N -0.835 0.301 -1.845", "F -2.411 -0.060 0.021", "N -0.737 -1.798 0.496", "Si -2.104 -2.631 1.156", "O -0.476 3.132 -1.783", "O 0.430 3.208 -0.637", "O 2.266 1.717 -1.210", "O 1.113 -0.283 -0.386", "O 2.449 -1.179 1.750", "H 1.451 2.472 -0.992", "H 0.233 1.015 1.694", "H -0.096 0.045 -2.496", "H -0.652 2.155 -1.856", "H -0.161 2.059 0.445", "H -3.169 -2.904 0.157", "H -1.605 -3.937 1.662", "H -2.728 -1.905 2.291", "H -1.348 1.443 1.481", "H 0.138 -2.319 0.515", "H 2.389 1.688 -2.171", "H 3.397 -1.319 1.593", "H 1.635 -0.627 0.391", "H -1.745 0.216 -2.294", "H 1.655 0.589 -0.794", "H 2.115 -2.046 2.030"], "intermediate 3": ["N 1.243 -1.205 1.081", "Si 0.146 0.050 0.553", "N -0.527 -1.202 -0.830", "F 0.778 1.174 1.684", "N -1.468 0.254 1.183", "Si -1.844 0.992 2.714", "O 2.384 -2.078 -1.907", "O 3.207 -1.598 -0.820", "O -2.605 2.206 -0.754", "O 0.613 1.019 -0.747", "O 1.743 0.237 -3.102", "H -3.531 2.297 -0.484", "H 1.691 -1.039 1.982", "H 0.252 -1.595 -1.374", "H -1.154 -0.743 -1.497", "H -2.174 -0.415 0.875", "H -3.288 0.745 2.962", "H -1.078 0.423 3.853", "H -1.619 2.457 2.690", "H 0.905 -2.168 1.062", "H 2.526 -1.416 -0.097", "H -2.223 1.575 -0.104", "H 2.220 -1.245 -2.434", "H 1.022 1.855 -0.479", "H -1.041 -2.000 -0.443", "H 2.494 0.822 -3.286", "H 1.328 0.598 -2.280"], "saddle 4": ["N -0.235 2.307 0.265", "Si 1.019 0.886 0.772", "N -0.355 0.036 1.591", "F 2.090 -0.362 1.259", "N 1.310 0.529 -0.887", "Si 2.410 -0.652 -1.514", "O -1.779 -1.173 -0.092", "O -2.975 -1.492 0.668", "O -2.269 1.092 -1.451", "O 1.821 2.050 1.659", "O -0.498 -3.494 -0.655", "H -2.174 0.217 -0.982", "H -0.658 2.768 1.077", "H -0.028 -0.665 2.261", "H -1.001 0.648 2.098", "H 0.820 1.068 -1.599", "H 2.329 -0.570 -2.995", "H 3.819 -0.412 -1.113", "H 2.067 -2.043 -1.115", "H -1.011 1.973 -0.339", "H 0.249 3.046 -0.254", "H -3.185 1.365 -1.297", "H -2.796 -2.395 0.985", "H 2.597 1.722 2.136", "H -1.044 -0.567 0.767", "H -0.955 -2.632 -0.468", "H 0.432 -3.250 -0.776"], "intermediate 4": ["N -0.133 -0.107 -1.864", "Si 1.349 0.130 -0.607", "N 0.934 1.912 -0.555", "F 2.662 0.407 0.452", "N 0.569 -0.876 0.560", "Si 1.372 -1.651 1.898", "O -0.835 1.342 2.057", "O -1.170 2.163 0.893", "O -2.638 0.600 -0.529", "O 2.337 -0.376 -1.847", "O -2.241 -2.032 0.078", "H -1.061 0.176 -1.500", "H 0.017 0.409 -2.737", "H 1.688 2.470 -0.143", "H -0.444 0.537 1.650", "H -0.314 -1.333 0.301", "H 0.422 -2.661 2.431", "H 1.695 -0.696 2.986", "H 2.622 -2.347 1.505", "H -0.215 -1.092 -2.134", "H -2.545 -2.216 0.979", "H -2.135 1.270 0.057", "H -0.001 2.083 0.090", "H 3.281 -0.388 -1.629", "H 0.726 2.328 -1.469", "H -3.445 1.038 -0.835", "H -2.496 -1.092 -0.089"], "saddle 5": ["N 0.144 1.253 1.561", "Si 0.316 0.566 -0.235", "N -0.077 -0.332 -1.884", "F -0.985 1.527 -0.585", "N 1.720 1.435 -0.717", "Si 3.355 0.881 -0.731", "O -2.195 -1.019 0.528", "O -1.565 -2.317 0.766", "O -2.204 0.147 2.803", "O 0.810 -0.934 0.346", "O -2.858 -1.212 -1.931", "H -2.044 -0.519 3.487", "H 0.979 1.075 2.130", "H 0.598 -1.077 -2.085", "H -0.024 0.331 -2.664", "H 1.577 2.399 -1.020", "H 4.210 1.989 -1.222", "H 3.823 0.477 0.623", "H 3.539 -0.299 -1.617", "H 0.027 2.271 1.541", "H -0.670 0.870 2.088", "H -2.254 -0.371 1.917", "H -0.622 -2.094 0.613", "H 1.145 -0.990 1.253", "H -1.025 -0.753 -1.930", "H -3.047 -2.143 -2.113", "H -2.673 -1.160 -0.923"], "intermediate 5": ["N -1.039 0.835 2.185", "Si -0.308 0.559 0.367", "N 0.246 0.319 -1.517", "F -0.920 2.105 -0.071", "N 1.260 1.294 0.800", "Si 1.711 2.938 0.695", "O -1.975 0.023 -0.139", "O -2.298 -1.370 0.108", "O -1.254 -2.477 -2.151", "O 0.215 -1.038 0.791", "O 1.266 -2.717 -1.064", "H -0.348 -2.714 -1.833", "H -0.332 0.642 2.899", "H 1.213 -0.006 -1.583", "H 0.200 1.207 -2.023", "H 1.959 0.660 1.178", "H 3.122 3.070 1.156", "H 1.648 3.497 -0.687", "H 0.893 3.857 1.540", "H -1.341 1.804 2.321", "H -1.849 0.243 2.389", "H -1.633 -3.295 -2.505", "H -2.023 -1.813 -0.739", "H -0.564 -1.618 0.867", "H -0.338 -0.349 -2.027", "H 0.995 -2.104 -0.330", "H 1.494 -3.552 -0.628"], "saddle 6": ["N -0.402 -0.611 -1.494", "Si 0.743 -0.405 0.081", "N 0.428 -2.281 0.550", "F 1.775 -0.263 1.436", "N 0.827 1.455 -0.202", "Si 2.177 2.388 0.455", "O -0.726 -0.155 1.083", "O -1.218 1.223 1.089", "O -2.859 1.031 -0.975", "O 2.041 -0.852 -0.960", "O -2.737 -1.916 0.800", "H -1.273 -0.056 -1.435", "H 0.087 -0.325 -2.347", "H 0.857 -2.909 -0.136", "H 0.864 -2.493 1.452", "H 0.657 1.716 -1.177", "H 2.155 3.716 -0.206", "H 3.484 1.747 0.183", "H 1.982 2.564 1.909", "H -0.696 -1.579 -1.656", "H -3.085 -2.117 1.681", "H -2.311 1.183 -0.147", "H -0.203 1.648 0.409", "H 2.901 -0.846 -0.518", "H -0.561 -2.548 0.634", "H -2.829 1.874 -1.451", "H -2.077 -1.190 0.944"], "intermediate 6": ["N 1.921 0.086 -1.480", "Si 0.543 0.635 -0.214", "N -0.568 -0.753 -0.989", "F -0.092 1.685 -1.409", "N -0.987 1.113 0.958", "Si -2.288 2.189 0.340", "O 1.160 -0.449 1.004", "O 0.691 -1.839 1.024", "O 2.360 -2.757 -0.754", "O 1.521 1.867 0.466", "O -1.615 -1.488 2.175", "H 2.785 0.598 -1.281", "H 2.152 -0.921 -1.400", "H -1.576 -0.588 -0.947", "H -0.346 -1.589 -0.409", "H -0.528 1.570 1.755", "H -1.702 3.503 0.020", "H -2.900 1.534 -0.834", "H -3.295 2.332 1.416", "H 1.689 0.278 -2.460", "H -1.503 -1.425 3.135", "H 1.882 -3.383 -1.317", "H -1.382 0.245 1.375", "H 1.428 2.718 0.017", "H -0.356 -0.960 -1.968", "H 1.700 -2.496 -0.030", "H -0.695 -1.705 1.806"], "saddle 7": ["N -0.658 -0.282 -1.288", "Si 0.748 -0.152 -0.086", "N 0.414 -1.975 0.504", "F 2.043 -0.090 1.059", "N 1.032 1.750 -0.497", "Si 2.377 2.591 0.353", "O -0.307 0.364 1.283", "O -1.257 1.414 0.979", "O -2.903 -0.318 -0.155", "O 1.868 -0.644 -1.317", "O -2.451 -2.748 0.846", "H -1.897 -0.331 -0.746", "H -0.680 0.485 -1.964", "H 0.812 -2.652 -0.153", "H 0.867 -2.151 1.406", "H 1.147 1.853 -1.512", "H 2.394 3.982 -0.160", "H 3.647 1.926 0.009", "H 2.091 2.599 1.798", "H -0.539 -1.121 -1.861", "H -2.685 -2.744 1.785", "H -2.035 0.897 0.624", "H 0.136 2.209 -0.267", "H 2.777 -0.705 -0.995", "H -0.585 -2.217 0.626", "H -3.611 -0.081 -0.772", "H -2.745 -1.860 0.501"], "intermediate 7": ["N 0.027 -1.428 0.045", "Si 0.846 0.146 -0.256", "N 2.576 -0.635 -0.769", "F 1.559 1.687 -0.623", "N -0.816 1.178 0.118", "Si -2.074 1.167 -1.173", "O 0.288 0.024 -1.968", "O 1.010 0.797 -2.955", "O -2.313 -1.365 1.444", "O 1.346 0.260 1.397", "O -0.546 -0.254 3.368", "H -1.480 -1.438 0.869", "H -0.098 -1.995 -0.794", "H 2.626 -0.841 -1.772", "H 2.752 -1.514 -0.276", "H -0.536 2.148 0.307", "H -2.421 -0.214 -1.545", "H -3.270 1.812 -0.572", "H -1.609 1.997 -2.298", "H 0.540 -2.003 0.714", "H -1.211 0.848 1.006", "H -2.606 -2.277 1.588", "H 1.306 1.577 -2.442", "H 1.821 1.076 1.606", "H 3.363 -0.014 -0.556", "H -1.248 -0.672 2.825", "H 0.164 -0.066 2.709"], "saddle 8": ["N -0.455 -2.330 0.278", "Si -0.158 -0.563 -0.496", "N 0.475 1.087 -0.832", "F 1.048 -1.343 -1.349", "N 2.217 -0.551 1.253", "Si 3.652 -1.062 0.433", "O -0.716 -0.099 1.100", "O -0.592 1.311 1.417", "O -3.118 2.156 0.826", "O -1.483 -0.679 -1.485", "O -2.877 1.646 -1.847", "H -0.565 -3.029 -0.463", "H -1.294 -2.373 0.863", "H 1.486 1.151 -0.937", "H 0.055 1.528 -1.651", "H 1.890 -1.126 2.029", "H 3.837 -0.207 -0.765", "H 3.488 -2.482 0.043", "H 4.904 -0.965 1.240", "H 0.332 -2.635 0.858", "H -3.757 1.499 -2.224", "H -3.213 3.089 1.072", "H 2.151 0.429 1.528", "H -1.988 0.152 -1.661", "H -0.080 1.598 0.559", "H -2.203 1.903 1.112", "H -3.037 1.892 -0.901"], "the products' complex": ["N -2.387 -1.780 -0.196", "Si -0.868 -1.317 0.958", "N 0.158 -2.330 0.008", "F 0.378 -0.847 2.006", "N 2.688 1.312 -1.629", "Si 2.289 2.346 -0.282", "O -0.953 0.339 0.485", "O -1.562 0.671 -0.779", "O 0.481 -0.367 -2.145", "O -1.856 -1.810 2.214", "O -0.858 2.587 2.084", "H 0.536 -1.103 -1.491", "H -3.207 -1.201 0.008", "H -0.898 1.781 1.522", "H -0.219 -3.110 -0.528", "H 3.485 0.688 -1.485", "H 2.146 1.484 0.913", "H 3.307 3.392 0.012", "H 1.009 3.023 -0.596", "H -2.669 -2.752 -0.036", "H -2.205 -1.676 -1.197", "H 1.282 0.196 -1.967", "H -0.827 0.415 -1.414", "H -1.454 -1.722 3.090", "H 1.071 -2.573 0.386", "H -1.685 2.573 2.588", "H 2.817 1.781 -2.528"], "saddle 9": ["N -1.038 -0.763 0.721", "Si 0.427 0.528 0.263", "N 1.501 -0.525 1.334", "F 1.741 1.578 0.005", "N -0.518 1.804 0.911", "Si -0.054 3.472 1.038", "O -2.871 0.088 -1.568", "O -1.971 0.766 -2.468", "O 0.328 -2.471 -1.719", "O 0.349 0.037 -1.311", "O 1.656 -2.946 0.257", "H 0.825 -2.696 -2.518", "H -0.798 -1.740 0.521", "H -1.078 0.532 -2.087", "H 2.437 -0.124 1.448", "H -1.463 1.606 1.234", "H 0.258 4.090 -0.276", "H -1.217 4.188 1.622", "H 1.114 3.681 1.930", "H -1.853 -0.547 0.129", "H -1.350 -0.731 1.697", "H 1.014 -2.755 -0.790", "H -3.067 -0.741 -2.042", "H 0.318 -0.979 -1.524", "H 1.122 -0.655 2.280", "H 2.564 -3.168 0.003", "H 1.623 -1.530 0.913"], "intermediate 8": ["N 0.410 -0.668 -2.391", "Si -0.769 -0.765 -0.817", "N -2.186 -0.977 0.587", "F -1.827 -1.592 -1.788", "N -0.929 0.961 -0.795", "Si -1.687 2.090 0.274", "O 2.798 -1.349 -0.325", "O 2.852 -0.010 -0.871", "O 2.299 1.331 1.405", "O 0.284 -1.597 0.054", "O 0.674 -0.589 2.445", "H 1.162 -1.232 2.981", "H 0.629 -1.611 -2.728", "H 1.698 0.677 1.852", "H -2.327 -1.983 0.719", "H -0.368 1.444 -1.496", "H -3.171 1.980 0.249", "H -1.296 3.452 -0.159", "H -1.274 1.891 1.689", "H 0.024 -0.156 -3.190", "H 1.309 -0.233 -2.133", "H 0.508 -1.045 1.559", "H 1.783 -1.492 -0.193", "H 1.758 2.125 1.275", "H -3.108 -0.591 0.360", "H 2.672 0.559 -0.070", "H -1.919 -0.619 1.510"], "saddle 10": ["N 0.137 2.564 0.115", "Si -0.430 0.753 -0.371", "N -0.458 -1.201 -0.574", "F 1.100 0.627 -1.012", "N -1.442 1.157 -1.701", "Si -1.007 1.463 -3.342", "O 1.362 0.196 1.927", "O 0.239 -0.202 2.783", "O 2.399 -2.332 1.259", "O -1.284 0.631 1.019", "O 0.021 -2.800 2.518", "H 1.580 -2.710 1.664", "H 0.784 2.538 0.910", "H 0.102 -1.672 0.145", "H -1.412 -1.561 -0.480", "H -2.444 1.136 -1.508", "H 0.040 2.516 -3.430", "H -0.464 0.261 -4.033", "H -2.219 1.915 -4.068", "H -0.663 3.133 0.405", "H 0.613 3.067 -0.640", "H 2.339 -2.547 0.315", "H 1.771 -0.661 1.659", "H -0.738 0.257 1.849", "H -0.100 -1.516 -1.481", "H 0.103 -3.211 3.391", "H 0.071 -1.801 2.681"], "intermediate 9": ["N 0.226 2.495 0.268", "Si -0.351 0.667 -0.129", "N -0.625 -1.263 -0.370", "F 1.083 0.495 -1.033", "N -1.313 1.123 -1.530", "Si -0.806 1.291 -3.158", "O 0.898 0.191 1.353", "O 0.271 -0.176 2.624", "O 2.428 -1.930 0.997", "O -1.577 0.745 1.035", "O 0.209 -2.767 2.336", "H 1.741 -2.485 1.441", "H 0.715 2.578 1.164", "H -0.417 -1.846 0.449", "H -1.607 -1.430 -0.604", "H -2.298 1.306 -1.348", "H 0.254 2.322 -3.345", "H -0.263 0.033 -3.744", "H -1.980 1.698 -3.976", "H -0.585 3.118 0.310", "H 0.854 2.869 -0.450", "H 2.454 -2.235 0.077", "H 1.541 -0.558 1.146", "H -1.208 0.412 1.890", "H -0.070 -1.635 -1.146", "H 0.243 -3.241 3.180", "H 0.184 -1.777 2.565"], "saddle 11": ["N 0.737 2.370 -0.103", "Si 0.004 0.575 -0.381", "N -0.445 -1.327 -0.508", "F 1.393 0.244 -1.299", "N -0.993 1.051 -1.752", "Si -2.639 1.525 -1.758", "O 1.264 0.069 1.080", "O 0.677 -0.267 2.359", "O 2.671 -1.904 0.826", "O -1.200 0.838 0.789", "O 0.660 -2.755 1.898", "H 1.831 -2.458 1.306", "H 1.331 2.441 0.728", "H -0.193 -1.912 0.303", "H -1.455 -1.426 -0.637", "H -0.538 1.035 -2.662", "H -3.563 0.478 -1.234", "H -2.914 2.755 -0.964", "H -3.034 1.804 -3.165", "H -0.020 3.049 0.009", "H 1.301 2.680 -0.901", "H 2.724 -2.201 -0.096", "H 1.988 -0.765 0.872", "H -0.942 0.518 1.670", "H -0.003 -1.755 -1.327", "H 0.770 -3.352 2.651", "H 0.590 -1.311 2.298"]}, "notes_on_the_results": {"doubts": ["For saddle 2: a further imaginary mode of 154i cm⁻¹ remained, though it was pushed along that mode and relaxed again."]}, "run_times": ["search by a learned potential (OrbMol-v2) plus a model of solvation (27 atoms): 893 s on 32 vCPUs (AMD EPYC).", "convergence of saddles, with the descents to their ends, by B3LYP-D4 in C-PCM water, in PySCF, 18 runs (27 atoms): 341 to 1,487 s each on 8 vCPUs (AMD EPYC, Intel Xeon).", "relaxation of the lowest candidates by B3LYP-D4 in C-PCM water, in PySCF, 11 runs (27 atoms): 315 to 482 s each on 8 vCPUs (AMD EPYC, Intel Xeon).", "vibrations by B3LYP-D4 in C-PCM water, in PySCF, 23 runs (14 to 27 atoms): 147 to 1,356 s each on 16 vCPUs (AMD EPYC, Intel Xeon).", "def2-TZVPD single points in PySCF, in four functionals in SMD water, and in ωB97M-V also in C-PCM and a vacuum, 30 runs (4 to 27 atoms): 22 to 1,273 s each on 4 vCPUs (AMD EPYC, Intel Xeon).", "search by a learned potential (OrbMol-v2) plus a model of solvation, 3 runs (11 to 14 atoms): 86 to 185 s each on 16 vCPUs (AMD EPYC).", "relaxation of the lowest candidates by B3LYP-D4 in C-PCM water, in PySCF, 5 runs (4 to 14 atoms): 19 to 169 s each on 4 vCPUs (AMD EPYC).", "vibrations by B3LYP-D4 in C-PCM water, in PySCF, 4 runs (4 to 13 atoms): 13 to 184 s each on 4 vCPUs (AMD EPYC, Intel Xeon).", "search by a learned potential (OrbMol-v2) plus a model of solvation, 2 runs (4 to 7 atoms): 22 to 60 s each on 4 vCPUs (AMD EPYC)."]}